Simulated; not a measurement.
{"fragment": "N2H4", "formula": "H4N2", "covered_by": "Cl*, 6 in the cell, or 5.3 a nm²", "face": "Mo(110)", "about": "Part of a network of reactions for the thermal atomic layer deposition of Mo on itself. The slab was cut from the crystal at rev-vdW-DF2's lattice (a = 3.149 Å), and is 6.7 Å thick, with its lowest 50% of atoms held. In rev-vdW-DF2's tests of this slab with Cl, CO and an adatom, a finer k-mesh than the energies' moved an energy of adsorption by up to 0.03 eV (1.5%), a wider cell (where the site was the same) by 0.02 eV (0.8%), and more held layers by 0.02 eV (0.9%), where the percentages are of those energies' mean size. ", "method": "Plane-wave PAW DFT in our DFT code. rev-vdW-DF2 made the structures and vibrations, from starts that learned potentials proposed, and r²SCAN+rVV10, optB88-vdW and RPBE are single points on those structures. optB88-vdW is close kin to rev-vdW-DF2, so their agreement shows little. RPBE has no dispersion, so it binds large fragments too weakly, to the slab and to each other. A star marks what is adsorbed. Energies are electronic, with no zero-point energy unless they say so. PET-MAD ran with D3 dispersion. The slab is Mo64, with its lowest 32 atoms held, in a cell of 1.12 nm² by 22.5 Å, with a dipole correction. Its k-mesh is 2×2 shifted for structures and 3×3 for energies, which are extrapolated from a Gaussian smearing of 0.2 eV. Each energy had a search for lower electronic states. rev-vdW-DF2's also tested for a magnet, and the other methods have spin only where it found one. In a bond or a structure the slab's atoms are marked (s) and the layer's (l), and z is from the slab's highest atom under the layer alone. Atoms count as bonded within 1.22 times the sum of their covalent radii plus 0.1 Å, and hollows of different stacking aren't told apart. Wavenumbers are with the slab held still, so by the reduced mass the stretch of a bond to one of its atoms is too low, by up to about half where that atom is much the lighter. The layer is held still too, so the stretch of a heavy atom's bond to one of its light atoms can be several times too low. The layer's copies are spectators, and whatever the equation names is added to them. Every structure has that same count, which stay whole on the slab but are arranged anew, and its energy is taken against the layer alone, as its own search arranged it, which needn't be the lowest way. What is added can squeeze the spectators into the rest of a small cell, which can cost more than on a wide face at this coverage. Only a metal atom that is added, bare or in a complex, may bond to spectators, and not if one of its ligands is their like. Any other bond to one counts as another species, and so as another step. Whether such a layer would form, or last at a process's temperature, isn't tested here.", "the_layer_alone_in_rev-vdW-DF2": {"copies_by_their_bonds": {"Cl to 3 Mo": 6}}, "known_errors": ["Against 9 binding energies of H, O and small molecules on Ru, Rh and Ir, derived from measurements, the mean absolute error was 0.33 eV (29% of the mean size) in rev-vdW-DF2, 0.49 (43%) in r²SCAN+rVV10, 0.33 (29%) in optB88-vdW and 0.29 (25%) in RPBE. In rev-vdW-DF2, all of them were too strong. RPBE's error is mostly that of NH₃ and two alkanes, which it binds too weakly or not at all. In rev-vdW-DF2, 7 differences between them of over 0.2 eV (0.61 on average) were 25% off, and 100% had the right sign. So rev-vdW-DF2 missed our pass mark (0.2 eV and 25%, with differences under 50% off and 85% right in sign). Trends between faces are barely tested. No measured case had a halogen, a precursor or a large ligand, or was on Mo or a compound.", "That check is of clean faces. Among spectators only two values were checked, water's binding among O on Ru and CO's barrier to burning among O on Rh (with 0.44 of a layer, against the measured 0.5), and the mean absolute error was 0.18 eV (20% of the mean size) in rev-vdW-DF2, 0.33 (37%) in r²SCAN+rVV10, 0.18 (21%) in optB88-vdW and 0.27 (30%) in RPBE. These are too few for a pass.", "A lower arrangement may exist. A fragment that is no step's reactant has seldom had such a start.", "Of 161 random states and tops on covered faces, a search twice as long from another seed found one lower by over 0.1 eV for 29 (18%), by 1.12 eV at most, and only a higher one for 25. It found one for 1 of the 2 that had none.", "In 14 random cases with no spin in the narrower cells, VASP's r²SCAN+rVV10 gave the saddles' heights over their two ends within 0.008 eV of this program's on average (1.0% of their mean size), and 0.04 eV at worst."], "search": "The learned potential PET-MAD relaxed 72 starts, and then 48 changes to the lowest. Another learned potential relaxed the lowest again. DFT relaxed 6 of the proposed structures. The given state is from one that was taken from the path of a step.", "reaction": "N2H4(g) → N2H4*", "its_energy_eV": {"covered": {"rev-vdW-DF2": -1.46, "r²SCAN+rVV10": -1.6, "optB88-vdW": -1.49, "RPBE": -0.49, "range": "1.11 eV, 88% of their mean size (0.14 eV without RPBE)", "signs": "agree"}, "clean": {"rev-vdW-DF2": -1.73, "r²SCAN+rVV10": -1.88, "optB88-vdW": -1.71, "RPBE": -0.91}}, "rise_from_the_clean_face_eV": {"rev-vdW-DF2": 0.27, "r²SCAN+rVV10": 0.28, "optB88-vdW": 0.22, "RPBE": 0.42, "range": "0.20 eV, 67% of their mean size (0.06 eV without RPBE)", "signs": "agree"}, "in_rev-vdW-DF2": {"bonded": "N to 1 Mo (×2)", "bonded_on_the_clean_face": "N to 1 Mo (×2)", "bonds_to_the_slab_Å": {"N1–Mo(s)": [2.27], "N4–Mo(s)": [2.27]}, "own_bonds_Å": {"N1–H2": 1.03, "N1–H3": 1.03, "N1–N4": 1.48, "N4–H5": 1.03, "N4–H6": 1.03}, "bader_charge_e": 0.11, "bader_charges_e": {"N1": -0.74, "H2": 0.4, "H3": 0.39, "N4": -0.74, "H5": 0.4, "H6": 0.39}, "work_function_eV": {"the_layer_alone": 4.61, "with_it": 3.81}, "wavenumbers_cm-1": "131 162 174 321 386 456 523 862 1087 1100 1127 1337 1523 1544 3255 3287 3339 3370", "to_the_nearest_spectators_Å": ["H5–Cl(l) 2.52", "H6–Cl(l) 2.61", "H6–Cl(l) 2.90"], "structure_Å": "N1 0.00 0.00 2.13; H2 0.21 0.92 2.53; H3 0.40 -0.72 2.74; N4 -1.47 -0.14 2.09; H5 -1.73 -1.04 2.50; H6 -1.89 0.62 2.64; Mo(s) 0.74 -0.13 -0.01; Mo(s) -2.02 -0.08 -0.12; Cl(l) -2.55 -3.35 1.90; Cl(l) -1.21 3.05 1.97; Cl(l) -4.47 1.70 1.89"}, "run_times": ["a search for a fragment's layers with the learned potential PET-MAD (80 atoms): 1,005 s on 16 vCPUs (AMD EPYC).", "anneals by molecular dynamics, and relaxations with a learned potential, and not DFT (70 atoms): 75 s on one shared H100.", "relaxations with a learned potential, and not DFT, 2 runs (70 to 76 atoms): 1 to 2 s each on one shared H100.", "rev-vdW-DF2 relaxation of a slab in our DFT code, 10 runs (70 to 76 atoms): 36 to 322 s each on 16 vCPUs (AMD EPYC, Intel Xeon).", "rev-vdW-DF2 single point on a slab in our DFT code, with a search for lower electronic states, 3 runs (70 to 76 atoms): 20 to 321 s each on 16 vCPUs (AMD EPYC).", "a search for a fragment's poses with the learned potential PET-MAD (70 atoms): 176 s on 16 vCPUs (AMD EPYC).", "a search for a fragment's poses among spectators with the learned potential PET-MAD (76 atoms): 313 s on 16 vCPUs (Intel Xeon).", "r²SCAN+rVV10 single point on a slab in our DFT code, with a search for lower electronic states, 2 runs (70 to 76 atoms): 107 to 270 s each on 16 vCPUs (AMD EPYC, Intel Xeon).", "optB88-vdW single point on a slab in our DFT code, with a search for lower electronic states, 2 runs (70 to 76 atoms): 40 to 65 s each on 16 vCPUs (AMD EPYC).", "RPBE single point on a slab in our DFT code, with a search for lower electronic states, 2 runs (70 to 76 atoms): 29 to 48 s each on 16 vCPUs (AMD EPYC, Intel Xeon).", "rev-vdW-DF2 force constants of an adsorbate by finite differences in our DFT code (76 atoms): 809 s on 16 vCPUs (Intel Xeon)."]}